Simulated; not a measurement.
{"formula": "BiBO3", "space_group": "Pna2_1", "property": "band gap under pressure", "method": {"name": "r²SCAN, from cells of slightly less and more volume with the shape and atoms relaxed, at 0 K", "program": "dft", "known_error": "In our tests of r²SCAN on nine mostly stiff crystals without moments, the gap's dE/d ln V was on average 1.0 eV from the measured one and its dE/dP 7 meV per GPa, though a soft crystal's error per GPa can be many times that."}, "notes": ["The slopes leave out spin–orbit coupling, which can change them.", "The remaining notes are on the crystal's structure and ground state.", "With spin–orbit coupling a gap in r²SCAN is usually too narrow, so it needn't be nearer the real one than the gap without."], "caution": "Some of these results are doubtful; see the notes after them.", "structure": {"cell": {"a": 6.281, "b": 5.394, "c": 7.496}, "sites": [["Bi", "4a", 0.1557, 0.0612, 0], ["B", "4a", 0.1199, 0.5655, 0.1742], ["O", "4a", 0.0196, 0.414, 0.5362], ["O", "4a", 0.1507, 0.7607, 0.2919], ["O", "4a", 0.2529, 0.3624, 0.1916]], "relaxed_in": "r²SCAN", "starting_structure": "a calculated one from the Alexandria database"}, "values": {"gap_slope_with_pressure_meV_per_GPa": 14.4, "gap_slope_with_log_volume_eV": -0.52, "least_direct_gap_slope_with_log_volume_eV": -0.4, "hydrostatic_bulk_modulus_GPa": 35.9}, "ground_state": {"method": "r²SCAN", "program": "dft", "energy_above_hull_meV_per_atom": 45, "band_gap_eV": 4.08, "band_gap_with_spin_orbit_eV": 3.08, "magnetic_order": "none"}, "notes_on_the_results": {"notes": ["With 2% less and more volume (steps of 0.02 in ln V), and the shape and atoms relaxed, the pressure changes by +0.79 and −0.65 GPa, which is a bulk modulus of 35.9 GPa. Each 1% of volume changes a by 0.45%, b by 0.34% and c by 0.21%.", "The r²SCAN gap changes by +12 meV when squeezed and by −9 meV when stretched, so dE/d ln V is −0.52 eV and dE/dP is 14.4 meV per GPa.", "The least direct gap changes by +10 meV when squeezed and by −6 meV when stretched, so its dE/d ln V is −0.40 eV and its dE/dP is 11.1 meV per GPa.", "A slope of under 1 eV in the volume is within the method's error, so even its sign is unsure.", "The remaining notes are on the crystal's structure and ground state.", "Another structure of this formula, a measured one (COD 7209481) in space group P2_1/c, lies 45 meV per atom below the crystal.", "Without spin–orbit coupling, a wide gap in r²SCAN of an oxide of Bi is typically within about 10% of the measured edge of absorption."]}, "run_times": {"this_property": ["r²SCAN relaxation in a fixed cell, 8 runs (20 atoms, 160 k-points): from 21 s (2 steps) to 56 s (7 steps) on 16 vCPUs (Intel Xeon), summing to 4.7 min.", "r²SCAN single point with band energies, 3 runs (20 atoms, bands at 49 k-points): from 12 s (36 k-points) to 16 s (54 k-points) on 16 vCPUs (Intel Xeon), summing to 41 s.", "Together these used 87 vCPU-minutes."]}}